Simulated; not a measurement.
{"formula": "Rb2PaUTe4", "space_group": "P2/m", "property": "orbital make-up of the electronic states", "method": {"name": "r²SCAN+rVV10, with Löwdin's projections of the states", "program": "our DFT code", "known_error": "In our tests on 61 crystals, our DFT code and VASP agreed within 0.05 eV on a centre and 1 point on a share nine times in ten, but another choice of orbitals often changes a share by 10 to 60% of itself, and typically moves a centre by 0.1 eV, or by 0.3 for an early metal's d and 0.7 for a metal's p."}, "notes": ["Our DFT code projects the states on free atoms' orbitals, made orthogonal by Löwdin's method, and our own script averages over energy, so counts and shares are approximate.", "A shell's centre is the mean energy of the middle 80% of its filled states, over all its element's atoms, and its marks are the means around their 10% and 90% points. Its count includes its share of the bonds, so a formally empty shell has one too.", "Energies are from the Fermi level, and states are counted down to −12 eV, or −17 for Rb 4p, Pa 6d, U 6d, Te 5s and Te 5p. A shell may have gaps between its marks, so its centre is a mean and needn't be a level. Weight in a distant band can pull a mark far out, and the centre too.", "In reality the 5f states of Pa and U are much changed by spin–orbit coupling and by correlation, which are left out, so their figures are only a rough guide.", "Densities of states are of both spins, and are converged to about 5%, except beside narrow peaks and in dips. Those at the Fermi level are averaged over about 0.1 eV, so beside a steep edge they take in its tail.", "The empty d shell of Rb isn't projected on, though those of Ca, Sr and Ba are. So the other atoms' figures take in part of that weight, and can read up to about a fifth higher than they would beside one of those three.", "The rest of the states lies in shells that aren't named, such as most elements' outer s, or in no orbital, as between the atoms. Most metals' empty p shells aren't projected on, so their neighbours' counts and shares take in part of that weight.", "The d shells of Pa and U are wide enough to take in part of the neighbours' states, so their weight in the filled states and at the Fermi level can be too high.", "These states are calculated without spin–orbit coupling, which would split Rb 4p and Te 5p.", "The remaining notes are on the crystal's structure and ground state.", "Few compounds of Pa have been made, so a missing competing phase is likelier than usual.", "A partly filled 5f shell has several states in r²SCAN, and a calculation can end in one that is up to 0.1 eV per atom above the lowest, with another gap and another ranking of the magnetic orders. In our tests, r²SCAN's volumes for metals with moments on uranium, plutonium or americium ran from 6% too small to 15% too large.", "The ground state's moments on protactinium and uranium are the spins alone, without the orbital moments that spin–orbit coupling brings. The real moments on protactinium and uranium, and their order, may be quite different, and in many such metals they vanish.", "DFT can miss strong correlation in the 5f bands of protactinium and uranium, so the real states at the Fermi level may be quite different.", "r²SCAN+rVV10 can give a metal moments that are too large, or that the real one lacks, and can choose the wrong order."], "caution": "The crystal's structure or ground state is in some doubt; see the notes after the results.", "values": {"filled_shells": {"Rb 4p": {"electrons_per_atom": 6.0, "centre_eV": -12.66, "lower_mark_eV": -12.9, "upper_mark_eV": -12.2}, "Pa 6d": {"electrons_per_atom": 2.5, "centre_eV": null, "lower_mark_eV": null, "upper_mark_eV": -0.7}, "Pa 5f": {"electrons_per_atom": 1.9, "centre_eV": -0.77, "lower_mark_eV": -2.9, "upper_mark_eV": -0.1}, "U 6d": {"electrons_per_atom": 2.2, "centre_eV": null, "lower_mark_eV": null, "upper_mark_eV": -1.1}, "U 5f": {"electrons_per_atom": 3.1, "centre_eV": -0.87, "lower_mark_eV": -2.2, "upper_mark_eV": -0.6}, "Te 5s": {"electrons_per_atom": 1.7, "centre_eV": -11.51, "lower_mark_eV": -12.3, "upper_mark_eV": -11.0}, "Te 5p": {"electrons_per_atom": 4.6, "centre_eV": -3.2, "lower_mark_eV": -4.3, "upper_mark_eV": -2.4}}, "states_at_the_fermi_level_per_eV_per_atom": 0.29, "mean_states_per_eV_per_atom_in_ranges_from_the_fermi_level": {"−1.5 to 0 eV": 0.42, "−0.3 to 0 eV": 0.56, "0 to 0.3 eV": 0.28, "0 to 1.5 eV": 1.36}, "shares_at_the_fermi_level_percent": {"Pa 5f": 47, "U 6d": 18, "Pa 6d": 16, "U 5f": 7, "Te 5p": 7, "the rest": 6}, "states_at_the_fermi_level_per_eV_per_atom_of_its_element": {"Pa 6d": 0.36, "Pa 5f": 1.06, "U 6d": 0.42, "U 5f": 0.16, "Te 5s": 0.003, "Te 5p": 0.037}}, "structure": {"cell": {"a": 7.845, "b": 4.473, "c": 8.959, "beta": 106.51}, "sites": [["Rb", "1a", 0, 0, 0], ["Rb", "1e", 0.5, 0.5, 0], ["Pa", "1f", 0, 0.5, 0.5], ["U", "1g", 0.5, 0, 0.5], ["Te", "2m", 0.2351, 0, 0.7092], ["Te", "2n", 0.2606, 0.5, 0.2907]], "relaxed_in": "r²SCAN+rVV10", "starting_structure": "a calculated one from the Alexandria database"}, "ground_state": {"method": "r²SCAN+rVV10", "program": "our DFT code", "energy_above_hull_meV_per_atom": 8, "magnetic_order": "antiferromagnetic", "kind_of_order_is_decided_in_this_method": false}, "notes_on_the_results": {"notes": ["Part of Pa 6d lies far down, among the s bands, which pull its lower mark down to −10.4 eV, and can pull its centre too, which comes out at −3.84 eV, so neither is given as a value.", "Part of U 6d lies far down, among the s bands, which pull its lower mark down to −10.6 eV, and can pull its centre too, which comes out at −3.91 eV, so neither is given as a value.", "Within 1.5 eV of the Fermi level the density of states, per eV and atom and averaged over about 0.1 eV, is highest (2.88) at +1.45 eV. Unaveraged, it is under 0.002, as in a gap or a very light band, from about −1.88 to −0.98 eV.", "The remaining notes are on the crystal's structure and ground state.", "The magnetic order is undecided, since the lowest states are too close to rank with confidence.", "Spin–orbit coupling takes the ground state's density of states at the Fermi level from 0.29 to 0.37 per eV per atom."]}, "run_times": {"this_property": ["Our DFT code, r²SCAN+rVV10 single point with density of states (16 atoms, 120 k-points, 540-point k-mesh for the density of states, spin-polarised): 6.7 min on 16 vCPUs (Intel Xeon)."]}}